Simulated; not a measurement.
{"formula": "EuTe", "space_group": "Fm-3m", "property": "the elastic constants, and the bulk, shear and Young's moduli, in a hybrid", "method": {"name": "small strains in a hybrid, starting from the crystal as relaxed in r²SCAN0", "program": "dft", "run_in": "r²SCAN0", "as_run": ["The DFT code strained the relaxed crystal in r²SCAN0. Its stresses aren't corrected for its coarse k-mesh, since r²SCAN may not hold this insulator's state."], "in_general": "The crystal is strained slightly along each independent direction, in the hybrid that relaxed it and its own magnetic order. Each cell's atoms are relaxed on a coarse k-mesh, and r²SCAN's change of stress on a fine one corrects for that, except in a magnetic or correlated insulator, or where a strain nearly closes r²SCAN's gap. The moduli are Hill's means at 0 K. The DFT code relaxes the crystal and each strained cell's atoms, and gives the stresses. Our own scripts combine them and fit the constants."}, "caution": "Some of these results are doubtful; see the notes after them.", "structure": {"cell": {"a": 6.638}, "sites": [["Eu", "4a", 0, 0, 0], ["Te", "4b", 0.5, 0.5, 0.5]], "relaxed_in": "r²SCAN0", "starting_structure": "a measured one from the Crystallography Open Database"}, "values": {"bulk_modulus_in_GPa": 37, "shear_modulus_in_GPa": 24, "Young's_modulus_in_GPa": 60}, "notes_on_the_results": {"notes": ["The DFT code strained the relaxed crystal in r²SCAN0. Its stresses aren't corrected for its coarse k-mesh, since r²SCAN may not hold this insulator's state.", "Elastic constants in GPa (atoms relaxed under strains of about 1%, averaged over magnetic domains): C₁₁ = 90.1, C₁₂ = 9.7, C₄₄ = 17.1.", "A polycrystal, by Hill's mean: bulk modulus 36.5 GPa, shear modulus 24.3 GPa, Young's modulus 59.7 GPa, Poisson's ratio 0.23."]}, "run_times": {"this_calculation": ["r²SCAN0 relaxation in a fixed cell for the elastic constants, 5 runs (4 atoms, 196 k-points, spin-polarised, 1 step): 5.3 to 13 min each on 16 vCPUs, summing to 54 min."]}}